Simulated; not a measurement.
{"formula": "Al7BN8", "space_group": "Cm", "property": "a dopant's or impurity's charge states, levels and formation energy", "of": {"defect": "As on Al's site", "site": ["Al", "4b", 0.3422, 0.2447, 0.1726]}, "series": ["Guests on Al's site in Al7BN8 (Cm)", "As on Al's site in different crystals"], "results": {"r²SCAN": {"method": {"name": "r²SCAN supercell at one k-point, searched from several starting structures in PBEsol, corrected for its size, and set against HSE06's band edges, with the energies of the states that are stable or nearly so from a larger supercell of 240 atoms", "program": "VASP 6.6.1 for the supercells and the alignment of the band edges, and our DFT code for the host's permittivities, gap in HSE06 and competing phases, with our own scripts for the search, the relaxations and the size correction", "known_error": "As it's run here, against 16 measured levels of s and p elements on a site (12 in Si or Ge), this method was 0.09 eV off on average, or 7% of the gap (34% at worst), where guessing mid-gap is 31% off. That passed our mark. It gave no value for 2 more. The tests of the method as it's run here weren't blind: the calculation, and our rules for which values count, were refined after results on those cases had been seen, though nothing was fitted to them. Formation energies were checked only for 8 interstitial 3d metals in Si, and were 0.43 eV (16%) from measured ones on average, and mostly too low.", "formation_energies": "They are VASP's, all lowered by 0.06 eV, which is our DFT code's difference from it on single points at a charge of +2, each with its own elements. That is because VASP's PAW files here are lighter."}, "values": {"host_band_gap_in_HSE06_eV": 5.08, "stable_charges": [2, 0, -2], "further_charges_may_be_stable": true, "transition_levels": [{"charges": "+2/0", "above_valence_band_eV": 3.17, "below_conduction_band_eV": 1.92}, {"charges": "0/-2", "above_valence_band_eV": 4.3, "below_conduction_band_eV": 0.78}], "formation_energy_with_fermi_level_at_valence_band_top_eV": {"+2": -2.62, "+1": 0.84, "0": 3.72, "-1": 8.14, "-2": 12.32}, "formation_energy_with_fermi_level_in_mid_gap_eV": 2.47, "growth_for_these_energies": {"favours_the_defect": "most", "chemical_potentials_from_elements_at_0_K_eV": {"As": 0.0, "Al": -2.23}, "in_equilibrium_with": ["the phases into which the crystal would decompose, in its place", "elemental As", "N₂ gas at 1000 K and 1 bar", "solid AlN from the Materials Project"]}}, "bader_charges": {"method": "Bader's partition of r²SCAN's density in our DFT code, on VASP's structures and spins, in units of e. They are usually much smaller than formal charges.", "by_the_cell's_charge": {"+2": {"guest": 2.29, "atom_that_it_replaces": 2.5, "nearest_neighbours": [{"element": "N", "count": 4, "mean_charge": -2.04, "in_the_perfect_crystal": -2.45}]}, "0": {"guest": 1.25, "atom_that_it_replaces": 2.5, "nearest_neighbours": [{"element": "N", "count": 4, "mean_charge": -2.16, "in_the_perfect_crystal": -2.45}]}, "−2": {"guest": 0.09, "atom_that_it_replaces": 2.5, "nearest_neighbours": [{"element": "N", "count": 3, "mean_charge": -2.18, "in_the_perfect_crystal": -2.44}]}, "−4": {"guest": -0.97, "atom_that_it_replaces": 2.5, "nearest_neighbours": [{"element": "Al", "count": 3, "mean_charge": 2.48, "in_the_perfect_crystal": 2.5}, {"element": "N", "count": 2, "mean_charge": -2.25, "in_the_perfect_crystal": -2.4}]}}}, "second_code": {"method": "Our DFT code repeated the stable states in r²SCAN as single points on VASP's structures and spins, with its own PAW files and its own energies of the elements. It then searched each for a lower electronic state, with the spin free and the atoms held. The structures, the band edges, any change in a larger supercell and any hydrogen-like estimate are taken from the first calculation, so those aren't checked.", "levels_above_valence_band": {"(+2/0)": {"VASP_eV": 3.17, "dft_eV": 3.18, "difference_as_percent_of_the_gap": 0.3}, "(0/−2)": {"VASP_eV": 4.3, "dft_eV": 4.29, "difference_as_percent_of_the_gap": -0.2}}, "formation_energy_from_the_elements_in_mid_gap": {"VASP_eV": 4.76, "dft_eV": 4.69, "difference_as_percent": -1.3}, "search_by_charge": {"+2": "It found no state more than 0.05 eV lower.", "0": "It found no state more than 0.05 eV lower.", "−2": "It found no state more than 0.05 eV lower.", "−4": "It found no state more than 0.05 eV lower."}}, "g0w0": {"method": "Our DFT code ran G₀W₀ from r²SCAN, without spin–orbit coupling, on the host's own cell, with a k-mesh of 3×3×3, and on the defect's closed shells, with the supercell's 96 sites and one k-point. A closed shell's quasiparticle gives the level with the atoms held, and our own code corrects that for the cell's size, taking its charge as a point. VASP's energy of the relaxation that follows is added where an electron leaves, and subtracted where one arrives. A level that takes several electrons at once is the mean of its steps. These levels weren't converged in the cell's size or checked against measurements, and a d or f level can depend strongly on the functional from which G₀W₀ starts.", "host's_gap_eV": 5.84, "levels": {"(+2/0)": {"r²SCAN's_level_as_percent_of_HSE06's_gap": 62, "doubt": "Our DFT code warned of this quasiparticle, or it mixes several of r²SCAN's orbitals.", "G₀W₀'s_level_above_its_valence_band_eV": 3.5, "as_percent_of_its_gap": 60, "steps": [{"from_charge": 2, "to_charge": 1, "G₀W₀'s_level_with_the_atoms_held_eV": 5.45, "r²SCAN's_relaxation_energy_eV": 1.54, "change_in_a_larger_supercell_eV": 0.01}, {"from_charge": 0, "to_charge": 1, "G₀W₀'s_level_with_the_atoms_held_eV": 2.12, "r²SCAN's_relaxation_energy_eV": 0.97, "change_in_a_larger_supercell_eV": -0.01}]}, "(0/−2)": {"r²SCAN's_level_as_percent_of_HSE06's_gap": 85, "G₀W₀'s_level_above_its_valence_band_eV": 4.62, "as_percent_of_its_gap": 79, "steps": [{"from_charge": 0, "to_charge": -1, "G₀W₀'s_level_with_the_atoms_held_eV": 5.93, "r²SCAN's_relaxation_energy_eV": 1.1, "change_in_a_larger_supercell_eV": 0.01}, {"from_charge": -2, "to_charge": -1, "G₀W₀'s_level_with_the_atoms_held_eV": 3.35, "r²SCAN's_relaxation_energy_eV": 0.97, "change_in_a_larger_supercell_eV": 0.09}]}}}}, "HSE06": {"method": {"name": "HSE06 supercell at one k-point, with the atoms relaxed from where r²SCAN left them after a search in PBEsol, and corrected for its size, with r²SCAN's changes of energy in a larger supercell of 240 atoms", "program": "Our DFT code, after the semilocal runs in VASP 6.6.1, with our own scripts for the search, the relaxations and the size correction", "known_error": "As it's run here, against 18 measured levels of s and p elements on a site (13 in Si or Ge), this method was 0.08 eV off on average, or 9% of the gap (36% at worst), and mostly too high, where guessing mid-gap is 32% off. That passed our mark. The tests of the method as it's run here weren't blind: the calculation, and our rules for which values count, were refined after results on those cases had been seen, though nothing was fitted to them."}, "values": {"host_band_gap_eV": 5.04, "stable_charges": null, "transition_levels": [{"charges": "+2/0", "above_valence_band_eV": 3.13, "below_conduction_band_eV": 1.92}, {"charges": "0/-2", "above_valence_band_eV": 4.22, "below_conduction_band_eV": 0.82}, {"charges": "-2/-4", "above_valence_band_eV": null, "below_conduction_band_eV": null}]}}, "DD-RSH-CAM": {"method": {"name": "DD-RSH-CAM supercell at one k-point, with the atoms relaxed from where r²SCAN left them after a search in PBEsol, and corrected for its size, with r²SCAN's changes of energy in a larger supercell of 240 atoms", "program": "Our DFT code, after the semilocal runs in VASP 6.6.1, with our own scripts for the search, the relaxations and the size correction", "known_error": "As it's run here, against 16 measured levels of s and p elements on a site (13 in Si or Ge), this method was 0.10 eV off on average, or 10% of the gap (42% at worst), and mostly too high, where guessing mid-gap is 31% off. That passed our mark. It gave no value for 2 more. The tests of the method as it's run here weren't blind: the calculation, and our rules for which values count, were refined after results on those cases had been seen, though nothing was fitted to them."}, "values": {"host_band_gap_eV": 5.89, "stable_charges": null, "transition_levels": [{"charges": "+2/0", "above_valence_band_eV": 3.84, "below_conduction_band_eV": 2.05}, {"charges": "0/-2", "above_valence_band_eV": 4.8, "below_conduction_band_eV": 1.1}, {"charges": "-2/-4", "above_valence_band_eV": null, "below_conduction_band_eV": null}]}}}, "formation_energy_from_the_elements_in_mid_gap": {"about": "The guest comes from its element at 0 K, and any atom that it replaces returns to its own, so no compound limits their chemical potentials. The Fermi level is in the middle of HSE06's gap, and each method has its own lowest charge there. The elements have r²SCAN's structures and magnetic orders in each method, but for weak moments and moves worth under 0.05 eV, and any change that r²SCAN found in a larger supercell is added in each. Unless it's noted otherwise, the r²SCAN and rev-vdW-DF2 values are VASP's, shifted by our DFT code's difference from it on single points in r²SCAN. The HSE06 value comes from the same code and supercells as its levels, with no dispersion forces. The rev-vdW-DF2 value comes from single points in VASP on r²SCAN's structures and spins, at each charge within 0.5 eV of the lowest in r²SCAN. HSE06's and rev-vdW-DF2's formation energies haven't been checked against measurements.", "r²SCAN": {"program": "VASP, shifted towards our DFT code", "charge": 2, "energy_eV": 4.69}, "HSE06": {"program": "our DFT code", "charge": 2, "energy_eV": 4.57, "by_charge_with_fermi_level_at_valence_band_top_eV": {"+2": -0.48, "0": 5.78, "−2": 14.22}}, "rev-vdW-DF2": {"program": "VASP, shifted towards our DFT code", "charge": 2, "energy_eV": 4.85}, "agreement": {"on_the_sign": "they agree", "spread_eV": 0.28, "spread_as_percent_of_the_mean_size": 6}}, "explaining_quantities": {"about": "These are for the first supercell, and the charges that came out stable, except those whose energy is only an estimate. Each functional relaxes from the last one's structure, and stops once it's predicted to gain under 8 meV more (16 in r²SCAN, after its first step), so distances may be a few hundredths of an Å off its own minimum, or still the last one's. One k-point can split bonds that should be equal, by as much as 6% for a soft centre in a narrow gap, and so a splitting of that size doesn't show a real distortion. A guest's move off its site may be false too. Orbitals are Kohn–Sham ones at the supercell's one k-point, which misses the band edges, and count from that functional's own valence-band top with no correction for the cell's charge, so they aren't transition levels. The nearest atoms needn't all be bonded.", "host_band_edges_on_r²SCAN's_structure_with_the_mean_potentials_aligned": {"r²SCAN": {"valence_band_top_eV": 0.0, "conduction_band_bottom_eV": 4.35}, "HSE06": {"valence_band_top_eV": -0.65, "conduction_band_bottom_eV": 4.43}}, "host_static_permittivity_in_r²SCAN_principal_values": [8.9, 9.5, 9.6], "r²SCAN": {"moments_and_shares": "within VASP's atomic spheres", "nearest_atoms_of_the_replaced_atom_Å": {"N": [1.85, 1.88, 1.93, 1.93]}, "by_charge": {"+2": {"nearest_atoms_Å": {"N": [1.74, 1.81, 1.83, 1.84]}, "guest_off_its_site_Å": 0.11, "largest_move_of_a_host_atom_Å": 0.49, "the_cell's_moment_μB": 0, "highest_filled_orbital": {"eV": -0.25, "percent_on_the_guest": 0}, "lowest_empty_orbital": {"eV": 4.55, "percent_on_the_guest": 26}}, "0": {"nearest_atoms_Å": {"N": [1.92, 1.94, 2.07, 2.1]}, "guest_off_its_site_Å": 0.3, "largest_move_of_a_host_atom_Å": 0.32, "the_cell's_moment_μB": 0, "highest_filled_orbital": {"eV": 1.89, "percent_on_the_guest": 23}, "lowest_empty_orbital": {"eV": 4.38, "percent_on_the_guest": 36}}, "-2": {"nearest_atoms_Å": {"N": [2.04, 2.09, 2.1], "Al": [2.64]}, "guest_off_its_site_Å": 0.52, "largest_move_of_a_host_atom_Å": 0.72, "the_cell's_moment_μB": 0, "highest_filled_orbital": {"eV": 2.41, "percent_on_the_guest": 42}, "lowest_empty_orbital": {"eV": 4.15, "percent_on_the_guest": 37}}, "-4": {"is_settled": false, "nearest_atoms_Å": {"N": [2.15, 2.19], "Al": [2.47, 2.5, 2.5]}, "guest_off_its_site_Å": 0.72, "the_cell's_moment_μB": 0, "highest_filled_orbital": {"eV": 2.7, "percent_on_the_guest": 36}, "lowest_empty_orbital": {"eV": 5.29, "percent_on_the_guest": 1}}}}, "HSE06": {"moments_and_shares": "Hirshfeld's and Voronoi's, in our DFT code", "nearest_atoms_of_the_replaced_atom_Å": {"N": [1.85, 1.88, 1.93, 1.93]}, "by_charge": {"+2": {"is_settled": false, "nearest_atoms_Å": {"N": [1.74, 1.8, 1.82, 1.83]}, "guest_off_its_site_Å": 0.12, "largest_move_of_a_host_atom_Å": 0.52, "the_cell's_moment_μB": 0, "highest_filled_orbital": {"eV": -0.26, "percent_on_the_guest": 0}, "lowest_empty_orbital": {"eV": 5.42, "percent_on_the_guest": 4}}, "0": {"is_settled": false, "nearest_atoms_Å": {"N": [1.91, 1.92, 2.05, 2.09]}, "guest_off_its_site_Å": 0.29, "largest_move_of_a_host_atom_Å": 0.31, "the_cell's_moment_μB": 0, "highest_filled_orbital": {"eV": 1.96, "percent_on_the_guest": 23}, "lowest_empty_orbital": {"eV": 5.24, "percent_on_the_guest": 18}}, "-2": {"is_settled": false, "nearest_atoms_Å": {"N": [2.0, 2.08, 2.1], "Al": [2.65]}, "guest_off_its_site_Å": 0.5, "largest_move_of_a_host_atom_Å": 0.72, "the_cell's_moment_μB": 0, "highest_filled_orbital": {"eV": 2.6, "percent_on_the_guest": 38}, "lowest_empty_orbital": {"eV": 5.13, "percent_on_the_guest": 25}}, "-4": {"is_settled": false, "nearest_atoms_Å": {"N": [2.13, 2.19], "Al": [2.48, 2.49, 2.51]}, "guest_off_its_site_Å": 0.71, "the_cell's_moment_μB": 0, "highest_filled_orbital": {"eV": 2.85, "percent_on_the_guest": 31}, "lowest_empty_orbital": {"eV": 5.98, "percent_on_the_guest": 1}}}}, "DD-RSH-CAM": {"moments_and_shares": "Hirshfeld's and Voronoi's, in our DFT code", "nearest_atoms_of_the_replaced_atom_Å": {"N": [1.85, 1.88, 1.93, 1.93]}, "by_charge": {"+2": {"is_settled": false, "nearest_atoms_Å": {"N": [1.74, 1.8, 1.81, 1.82]}, "guest_off_its_site_Å": 0.13, "largest_move_of_a_host_atom_Å": 0.54, "the_cell's_moment_μB": 0, "highest_filled_orbital": {"eV": -0.27, "percent_on_the_guest": 0}, "lowest_empty_orbital": {"eV": 6.38, "percent_on_the_guest": 2}}, "0": {"is_settled": false, "nearest_atoms_Å": {"N": [1.9, 1.91, 2.04, 2.09]}, "guest_off_its_site_Å": 0.29, "largest_move_of_a_host_atom_Å": 0.31, "the_cell's_moment_μB": 0, "highest_filled_orbital": {"eV": 2.11, "percent_on_the_guest": 24}, "lowest_empty_orbital": {"eV": 6.22, "percent_on_the_guest": 16}}, "-2": {"is_settled": false, "nearest_atoms_Å": {"N": [1.99, 2.08, 2.09], "Al": [2.65]}, "guest_off_its_site_Å": 0.5, "largest_move_of_a_host_atom_Å": 0.74, "the_cell's_moment_μB": 0, "highest_filled_orbital": {"eV": 2.79, "percent_on_the_guest": 39}, "lowest_empty_orbital": {"eV": 6.11, "percent_on_the_guest": 24}}, "-4": {"is_settled": false, "nearest_atoms_Å": {"N": [2.12, 2.21], "Al": [2.48, 2.49, 2.52]}, "guest_off_its_site_Å": 0.72, "largest_move_of_a_host_atom_Å": 0.69, "the_cell's_moment_μB": 0, "highest_filled_orbital": {"eV": 2.99, "percent_on_the_guest": 33}, "lowest_empty_orbital": {"eV": 6.9, "percent_on_the_guest": 1}}}}}, "structure": {"host": {"relaxed_in": "r²SCAN", "relaxed_by": "our DFT code", "cell": {"a": 9.766, "b": 6.092, "c": 7.183, "beta": 132.7}, "sites": [["Al", "2a", 0, 0, 0], ["Al", "2a", 0.0951, 0, 0.6771], ["Al", "2a", 0.5158, 0, 0.004], ["Al", "4b", 0.2637, 0.2519, 0.5113], ["Al", "4b", 0.3422, 0.2447, 0.1726], ["B", "2a", 0.5887, 0, 0.6741], ["N", "2a", 0.3234, 0, 0.0039], ["N", "2a", 0.4203, 0, 0.671], ["N", "2a", 0.7938, 0, 0.9766], ["N", "2a", 0.9055, 0, 0.6749], ["N", "4b", 0.0727, 0.2707, 0.5221], ["N", "4b", 0.1504, 0.2458, 0.1743]], "starting_structure": "an ordered model of a disordered alloy, made by putting other elements into a structure from the Materials Project or the Crystallography Open Database and relaxing it with the learned potential PET-OMat"}, "defect_in_r²SCAN": {"supercell_vectors_Å": [[9.766, 0.0, 0.005], [4.883, -9.137, 0.003], [-0.018, 0.0, -10.558]], "the_16_nearest_atoms_from_the_guest_by_charge_Å": {"+2": [["N", 0.63, 0.2, 1.61], ["N", 0.59, -1.51, -0.8], ["N", -1.83, -0.07, 0.05], ["N", 0.46, 1.46, -1.03], ["Al", 2.41, 1.47, -0.88], ["Al", -2.41, 1.51, -0.88], ["N", 3.02, -0.03, 0.02], ["Al", -0.05, -1.58, -2.61], ["B", -0.1, 1.46, -2.69], ["Al", -2.42, -0.07, 1.88], ["Al", 2.5, -0.01, 1.78], ["Al", -0.04, 3.07, 0.07], ["Al", -0.06, -3.09, 0.09], ["Al", -0.03, 1.57, 2.68], ["Al", 2.55, -1.57, -0.85], ["Al", -2.55, -1.62, -0.89]], "0": [["N", -1.91, -0.22, -0.14], ["N", 0.54, -1.6, -0.95], ["N", 0.5, -0.56, 1.93], ["N", 0.43, 1.43, -1.47], ["Al", -0.04, 1.26, 2.47], ["Al", -0.05, 2.84, -0.18], ["Al", 2.31, 1.33, -1.1], ["N", 2.92, -0.16, -0.13], ["Al", 2.41, -0.27, 1.68], ["Al", -2.42, 1.33, -1.09], ["Al", -2.48, -0.24, 1.67], ["Al", 2.46, -1.7, -1.03], ["B", -0.08, -1.83, 2.6], ["Al", -0.07, -3.19, -0.09], ["Al", -0.07, -1.67, -2.75], ["B", -0.09, 1.37, -2.91]], "-2": [["N", 0.44, -1.72, -1.0], ["N", 0.32, 1.35, -1.56], ["N", 0.37, -0.69, 1.95], ["Al", 2.15, 1.1, -1.06], ["Al", -0.23, 1.1, 2.42], ["Al", -0.23, 2.66, -0.24], ["Al", 2.22, -0.38, 1.53], ["N", -2.86, -0.45, -0.18], ["N", 2.99, -0.37, -0.2], ["Al", -2.65, 1.12, -1.09], ["Al", -2.71, -0.38, 1.61], ["B", -0.28, 1.23, -2.93], ["Al", 2.38, -1.85, -1.07], ["B", -0.27, -1.94, 2.55], ["Al", -0.24, -3.28, -0.16], ["Al", -0.25, -1.8, -2.75]], "-4, not settled": [["N", 0.36, -0.86, 1.94], ["N", 0.3, 1.43, -1.64], ["Al", 2.06, 0.84, -1.08], ["Al", -0.23, 0.94, 2.3], ["Al", -0.26, 2.49, -0.16], ["Al", 2.19, -0.6, 1.46], ["N", 0.6, -2.42, -1.32], ["N", -2.82, -0.68, -0.2], ["Al", -2.64, 0.92, -1.08], ["N", 2.99, -0.64, -0.25], ["Al", -2.7, -0.58, 1.58], ["B", -0.44, 1.48, -2.82], ["N", 0.26, 2.77, 1.71], ["B", -0.26, -2.13, 2.47], ["N", -2.17, 2.51, -0.22], ["N", -2.1, 0.95, 2.42]]}}}, "notes": {"on all the methods": ["Charges from +2 to −4 were calculated, in a supercell of 96 atoms whose images lie 9.8 Å apart. There, at one mean-value k-point, away from Γ, VASP relaxed 200 defect structures with PBEsol, and then, with r²SCAN, the best at each charge that the defect held. A relaxation stops, often at its first step in the second functional, once it is predicted to gain under 4 meV more in the first or 8 meV in the second (16 after its first step), and that gain is counted. One that runs out of steps may have up to 50 meV left. The size correction (after Kumagai and Oba) uses a static permittivity of 8.9 to 9.6 by axis. Of the structures in PBEsol, 76 began from random distortions on the reported site, at charges of +2, +1, 0, −1, −2, −3 and −4. Where PBEsol left other forms near the best there, the lowest few were relaxed in r²SCAN too. Last, eight in PBEsol began from the best structure of a nearby charge. That stage, with its finds carried to nearby charges, lowered the first supercell's own state by 0.08 eV at +2 and 0.24 eV at −4. Each of three sites of Al had its own search through the charges. The numbers here are for the site Al5, on which the defect costs least in r²SCAN, to within 0.05 eV, at a charge of 0. Of the five sites that Al has, only three were calculated.", "The levels on the other sites are only for information, and are from r²SCAN's energies in the first supercell, counted from HSE06's valence-band top. On Al4 it costs 0.03 eV less in mid-gap, and has (+2/0) at 3.32 eV; (0/−1) at 4.42 eV; (−1/−2) at 4.64 eV. On Al3 it costs 0.56 eV more in mid-gap, and has (+2/0) at 3.05 eV; (0/−2) at 4.79 eV.", "Only the nearest neighbours are listed, so longer bonds may be left out.", "An element's sites are numbered in the order in which the structure lists them.", "Every value leaves out spin–orbit coupling, which in r²SCAN hardly changes the host's gap.", "The host was relaxed with its symmetry kept. On a coarser k-mesh that both codes took, VASP's gap with the supercell's PAW files differs from our DFT code's in HSE06 by −0.005 eV (−0.1%), and in DD-RSH-CAM by −0.019 eV (−0.3%).", "DD-RSH-CAM's share of exact exchange comes from the electronic permittivity in r²SCAN, and wasn't made self-consistent. Fitted to the screening in the random-phase approximation on r²SCAN's bands, its inverse range is 1.45 Å⁻¹.", "The search can still miss a lower structure. In 91 settled defects of a random sample, twelve further random starting structures at each charge that they held lowered the least energy at some Fermi level by over 0.1 eV in 11, in r²SCAN's first supercell. The median of those falls was 0.4 eV (17% of the gap), and the largest 1.9 eV. Counting unstable charges too, 27 of 424 states fell by over 0.1 eV. This record's values include no such further random structures.", "At a charge of +2 and −4, the stage with random starts replaced the search's earlier state, for a gain of under 0.5 eV. That earlier state didn't go on to any larger supercell or hybrid, where it could be the lower. ", "To scale any error here, 0.1 eV is 2% of this crystal's gap in HSE06. The tests and other runs of ours that the methods' notes cite mostly used earlier builds of the programs."], "on r²SCAN": ["Aligned by the mean electrostatic potential, HSE06's valence-band top lies 0.65 eV below r²SCAN's, and its conduction-band bottom 0.08 eV above r²SCAN's, whose gap is 4.35 eV with the supercell's settings. Unless it is said below, a deep level stays put while those edges move, so its depth changes by that edge's shift.", "With r²SCAN, VASP also relaxed the states that are stable or nearly so in a larger supercell, of 240 atoms whose images lie 14.4 Å apart, and corrected them likewise. That changed their energies by −0.03 eV at +2, −0.02 eV at +1, −0.03 eV at 0, −0.02 eV at −1, +0.06 eV at −2, −0.04 eV at −3 and −0.33 eV at −4. The results include those changes, while the structures and the relaxation that follows a capture are the first cell's. Any other charge takes the change of the nearest one that was repeated. Counting from the valence-band top, the first cell alone gave (+2/0) at 3.17 eV; (0/−2) at 4.25 eV; (−2/−4) at 4.87 eV. Not all of that is settled. A still larger cell might move (−2/−4) by up to as much again, either way.", "The level (+2/0) takes more than one electron at once (negative U), and there the charge +1 lies 0.29 eV higher. The level (0/−2) takes more than one electron at once (negative U), and there the charge −1 lies 0.12 eV higher.", "At a charge of +2, it has 4 N at 1.74 to 1.84 Å, where Al had 4 N at 1.85 to 1.93 Å. At a charge of 0, it has 4 N at 1.92 to 2.10 Å, where Al had 4 N at 1.85 to 1.93 Å, and lies 0.3 Å off the site. At a charge of −2, it has 3 N at 2.04 to 2.10 Å, where Al had 4 N at 1.85 to 1.93 Å (of which 1 N is now 2.90 Å away), and lies 0.5 Å off the site, and one N atom has moved 0.7 Å away from the defect's site. At a charge of −4, it has 2 N at 2.15 to 2.19 Å and 3 Al at 2.47 to 2.50 Å, where Al had 4 N at 1.85 to 1.93 Å (of which 2 N are now 2.82 to 2.91 Å away), and lies 0.7 Å off the site.", "These energies put the crystal 135 meV per atom above its competing phases of other formulas, so it is taken as level with them, which narrows the chemical potentials' range or fixes them.", "The atoms then move, by 1.8 amu^½ Å in mass-weighted distance, and give 0.97 eV to phonons, so the emission peaks at 1.90 eV. Of that relaxation, 0.23 eV is the correction for the cell's size, mostly for the ions' polarisation beyond it. The motion and its forces are only those within the cell. By the forces that set off that motion, the phonons' mean energy is 76 meV, and so the Huang–Rhys factor is 13. That makes the band 0.64 eV wide at half its height in the cold, and 0.67 eV at 300 K. The two states' parabolas cross 0.94 eV up, which is the classical barrier to capture without light. Any error in HSE06's gap passes into these energies. That isn't among the levels above, since the state at a charge of +1 misses being stable by 0.29 eV where it comes nearest. In that state, with one unpaired electron and 81% of the atoms' spin on two N and one As, it has 4 N at 1.87 to 2.04 Å, where Al had 4 N at 1.85 to 1.93 Å. Stiff modes rule the phonons' mean energy, so the Huang–Rhys factor is a lower bound. In our tests of an earlier version of this method in GaN, emission peaks were 0.15 to 0.9 eV too low, or 4 to 26% of its gap.", "At a charge of −4, but for the move of the conduction-band bottom to HSE06's, electrons are bound hardly more deeply than in the perfect crystal, if at all, and may lie on the host. So that charge isn't counted. Whether a charge more negative than −2 is stable isn't known, since that turns on an energy that this method can't give.", "These numbers aren't settled, and are only for information. With the Fermi level at the valence-band top, the formation energy came out at 17.11 eV at a charge of −3 and 21.67 eV at −4. Counted from the valence-band top, the runs put the level (−2/−4) at 4.67 eV.", "N₂ is taken as no richer than at 1000 K and 1 bar, and all else is at 0 K. With the Fermi level less than 1.31 eV above the valence-band top its energy is below zero, so it would form until it had pushed the Fermi level back. No growth is in equilibrium with so unstable a crystal. ", "HSE06 often makes so wide a gap too narrow, by a few tenths of an eV or, in the widest, by over 2 eV, so levels may lie further from one edge or both than is given, and one just inside the true gap may be missed. The edges' error also passes into the formation energies of charged states, and of those with a shallow or localised carrier.", "The chemical potentials rest on energies at 0 K in r²SCAN, by our DFT code, of the elements, the host and any competing phases, each relaxed within its symmetry and searched for lower magnetic states in small cells. Those phases were picked from lists of known and predicted crystals by earlier calculations and learned potentials' estimates, so one may have been missed. Unmeasured cells that seem to be only the host with a little of the guest weren't counted."], "on HSE06": ["Our DFT code then relaxed the perfect cell and seven of the defect's structures in HSE06, on the same lattice. The perfect cell's atoms moved by up to 0.01 Å, which gained 0.01 eV, and the defect's structures were given the same moves beforehand. The valence-band top and the gap of 5.04 eV are HSE06's by our DFT code for the crystal's own cell, whose atoms were relaxed likewise, but on a k-mesh and with its symmetry kept. That narrowed the gap by 0.04 eV.", "The study in r²SCAN has these doubts. At a charge of −4, but for the move of the conduction-band bottom to HSE06's, electrons are bound hardly more deeply than in the perfect crystal, if at all, and may lie on the host. So that charge isn't counted. Whether a charge more negative than −2 is stable isn't known, since that turns on an energy that this method can't give. The hybrid started only from its structures, so a level beside a charge of −4 isn't settled here either.", "At each structure's end our DFT code searched for a lower electronic state, with the net spin free. The atoms were held in that search, so it can miss a state that is lower only once they have moved. For the states that count it found none more than 0.03 eV lower.", "With r²SCAN, VASP also relaxed the states that are stable or nearly so in a larger supercell, of 240 atoms whose images lie 14.4 Å apart, and corrected them likewise. That changed their energies by −0.03 eV at +2, −0.02 eV at +1, −0.03 eV at 0, −0.02 eV at −1, +0.06 eV at −2, −0.04 eV at −3 and −0.33 eV at −4. HSE06 wasn't run in that cell, and its energies at those charges are given the same changes. A still larger cell might move a level by up to as much again, either way. Any other charge takes the change of the nearest one that was repeated.", "As the Fermi level rises through the gap, the defect's charge seems to go from +2 to 0, then −2, then −4. (+2/0) lies 3.13 eV above the valence-band top and 1.92 eV below the conduction-band bottom. It takes more than one electron at once (negative U), and there the charge +1 lies 0.41 eV higher. (0/−2) lies 4.22 eV above the valence-band top and 0.82 eV below the conduction-band bottom. It takes more than one electron at once (negative U), and there the charge −1 lies 0.21 eV higher. (−2/−4) isn't settled, and came out 4.56 eV above the valence-band top and 0.48 eV below the conduction-band bottom. It takes more than one electron at once (negative U), and there the charge −3 lies 0.23 eV higher.", "Counting from the valence-band top, the study from r²SCAN's energies, in HSE06's gap of 5.08 eV on r²SCAN's structure, has (+2/0) at 3.17 eV; (0/−2) at 4.30 eV; (−2/−4) at 4.67 eV. Not all of that study's levels are settled.", "At a charge of +2, it has 4 N at 1.74 to 1.83 Å, where Al had 4 N at 1.85 to 1.93 Å. At a charge of 0, it has 4 N at 1.91 to 2.09 Å, where Al had 4 N at 1.85 to 1.93 Å, and lies 0.3 Å off the site. At a charge of −2, it has 3 N at 2.00 to 2.10 Å, where Al had 4 N at 1.85 to 1.93 Å (of which 1 N is now 2.90 Å away), and lies 0.5 Å off the site, and one N atom has moved 0.7 Å away from the defect's site. At a charge of −4, it has 2 N at 2.13 to 2.19 Å and 3 Al at 2.48 to 2.51 Å, where Al had 4 N at 1.85 to 1.93 Å (of which 2 N are now 2.81 to 2.91 Å away), and lies 0.7 Å off the site.", "The defect's own relaxation in HSE06 gained 0.02 eV at +2, 0.01 eV at +1, 0.02 eV at 0, 0.03 eV at −1, 0.02 eV at −2, 0.01 eV at −3 and 0.02 eV at −4.", "The following capture's numbers are only for information, and aren't settled, since one of its two states isn't counted as stable. At a charge of 0 the defect can capture a hole from the valence-band top, which frees 2.72 eV. The atoms then move, by 1.9 amu^½ Å in mass-weighted distance, and give 1.05 eV to phonons, so the emission peaks at 1.67 eV. Of that relaxation, 0.23 eV is the correction for the cell's size, mostly for the ions' polarisation beyond it. The motion and its forces are only those within the cell. By the forces that set off that motion, the phonons' mean energy is 79 meV, and so the Huang–Rhys factor is 13. That makes the band 0.68 eV wide at half its height in the cold, and 0.71 eV at 300 K. The two states' parabolas cross 0.67 eV up, which is the classical barrier to capture without light. Any error in HSE06's gap passes into these energies. This capture is at the level (+1/0), 2.72 eV above the valence-band top and 2.33 eV below the conduction-band bottom. That isn't among the levels above, since the state at a charge of +1 misses being stable by 0.41 eV where it comes nearest. In that state, with one unpaired electron and 73% of the atoms' spin on one As and two N, it has 4 N at 1.84 to 2.03 Å, where Al had 4 N at 1.85 to 1.93 Å.", "HSE06 often makes so wide a gap too narrow, by a few tenths of an eV or, in the widest, by over 2 eV, so levels may lie further from one edge or both than is given, and one just inside the true gap may be missed."], "on DD-RSH-CAM": ["Our DFT code then relaxed the perfect cell and seven of the defect's structures in DD-RSH-CAM, on the same lattice. The perfect cell's atoms hardly moved. The valence-band top and the gap of 5.89 eV are DD-RSH-CAM's by our DFT code for the crystal's own cell, whose atoms were relaxed likewise, but on a k-mesh and with its symmetry kept. That hardly changed the gap. DD-RSH-CAM's share of exact exchange falls from 100% at short range to 23% at long range, which is the inverse of the crystal's electronic permittivity, and is half way between at 0.3 Å.", "The study in r²SCAN has these doubts. At a charge of −4, but for the move of the conduction-band bottom to HSE06's, electrons are bound hardly more deeply than in the perfect crystal, if at all, and may lie on the host. So that charge isn't counted. Whether a charge more negative than −2 is stable isn't known, since that turns on an energy that this method can't give. The hybrid started only from its structures, so a level beside a charge of −4 isn't settled here either.", "At each structure's end our DFT code searched for a lower electronic state, with the net spin free. The atoms were held in that search, so it can miss a state that is lower only once they have moved. For the states that count it found none more than 0.03 eV lower.", "With r²SCAN, VASP also relaxed the states that are stable or nearly so in a larger supercell, of 240 atoms whose images lie 14.4 Å apart, and corrected them likewise. That changed their energies by −0.03 eV at +2, −0.02 eV at +1, −0.03 eV at 0, −0.02 eV at −1, +0.06 eV at −2, −0.04 eV at −3 and −0.33 eV at −4. DD-RSH-CAM wasn't run in that cell, and its energies at those charges are given the same changes. A still larger cell might move a level by up to as much again, either way. Any other charge takes the change of the nearest one that was repeated.", "As the Fermi level rises through the gap, the defect's charge seems to go from +2 to 0, then −2, then −4. (+2/0) lies 3.84 eV above the valence-band top and 2.05 eV below the conduction-band bottom. It takes more than one electron at once (negative U), and there the charge +1 lies 0.47 eV higher. (0/−2) lies 4.80 eV above the valence-band top and 1.10 eV below the conduction-band bottom. It takes more than one electron at once (negative U), and there the charge −1 lies 0.24 eV higher. (−2/−4) isn't settled, and came out 5.07 eV above the valence-band top and 0.83 eV below the conduction-band bottom. It takes more than one electron at once (negative U), and there the charge −3 lies 0.29 eV higher.", "Counting from the valence-band top, the study from r²SCAN's energies, in HSE06's gap of 5.1 eV, has (+2/0) at 3.17 eV; (0/−2) at 4.30 eV; (−2/−4) at 4.67 eV. That puts (+2/0) 1.92 eV, (0/−2) 0.78 eV and (−2/−4) 0.41 eV below HSE06's conduction-band bottom. Not all of that study's levels are settled.", "At a charge of +2, it has 4 N at 1.74 to 1.82 Å, where Al had 4 N at 1.85 to 1.93 Å. At a charge of 0, it has 4 N at 1.90 to 2.09 Å, where Al had 4 N at 1.85 to 1.93 Å, and lies 0.3 Å off the site. At a charge of −2, it has 3 N at 1.99 to 2.09 Å, where Al had 4 N at 1.85 to 1.93 Å (of which 1 N is now 2.92 Å away), and lies 0.5 Å off the site, and one N atom has moved 0.7 Å away from the defect's site. At a charge of −4, it has 2 N at 2.12 to 2.21 Å and 3 Al at 2.48 to 2.52 Å, where Al had 4 N at 1.85 to 1.93 Å (of which 2 N are now 2.84 to 2.93 Å away), and lies 0.7 Å off the site.", "The defect's own relaxation in DD-RSH-CAM gained 0.03 eV at +2, 0.02 eV at +1, 0.03 eV at 0, 0.04 eV at −1, 0.03 eV at −2, 0.02 eV at −3 and 0.04 eV at −4.", "The following capture's numbers are only for information, and aren't settled, since one of its two states isn't counted as stable. At a charge of 0 the defect can capture a hole from the valence-band top, which frees 3.38 eV. The atoms then move, by 1.8 amu^½ Å in mass-weighted distance, and give 1.10 eV to phonons, so the emission peaks at 2.28 eV. Of that relaxation, 0.24 eV is the correction for the cell's size, mostly for the ions' polarisation beyond it. The motion and its forces are only those within the cell. By the forces that set off that motion, the phonons' mean energy is 81 meV, and so the Huang–Rhys factor is 14. That makes the band 0.70 eV wide at half its height in the cold, and 0.73 eV at 300 K. The two states' parabolas cross 1.2 eV up, which is the classical barrier to capture without light. Any error in DD-RSH-CAM's gap passes into these energies. This capture is at the level (+1/0), 3.38 eV above the valence-band top and 2.52 eV below the conduction-band bottom. That isn't among the levels above, since the state at a charge of +1 misses being stable by 0.47 eV where it comes nearest. In that state, with one unpaired electron and 74% of the atoms' spin on two N and one As, it has 4 N at 1.84 to 2.03 Å, where Al had 4 N at 1.85 to 1.93 Å."]}, "run_times": ["HSE06 single point, with a search for lower states, in our DFT code, 2 runs (96 atoms): 156 to 341 s each on 8 vCPUs (AMD EPYC, Intel Xeon).", "HSE06 relaxation, with a search for lower states, in our DFT code, 8 runs (96 atoms): 151 to 1,032 s each on 8 vCPUs (AMD EPYC, Intel Xeon).", "HSE06 band edges of the host in our DFT code (16 atoms): 18 s on 16 vCPUs (AMD EPYC).", "HSE06 relaxation of the host's own cell in our DFT code (16 atoms): 50 s on 8 vCPUs (AMD EPYC).", "HSE06 band edges of the host in our DFT code (16 atoms): 128 s on 8 vCPUs (Intel Xeon).", "DD-RSH-CAM single point, with a search for lower states, in our DFT code, 2 runs (96 atoms): 243 to 423 s each on 8 vCPUs (AMD EPYC, Intel Xeon).", "DD-RSH-CAM relaxation, with a search for lower states, in our DFT code, 8 runs (96 atoms): 151 to 1,495 s each on 8 vCPUs (AMD EPYC, Intel Xeon).", "DD-RSH-CAM band edges of the host in our DFT code (16 atoms): 27 s on 16 vCPUs (AMD EPYC).", "DD-RSH-CAM relaxation of the host's own cell in our DFT code (16 atoms): 93 s on 8 vCPUs (AMD EPYC).", "DD-RSH-CAM band edges of the host in our DFT code (16 atoms): 83 s on 8 vCPUs (AMD EPYC).", "HSE06 single point of a reference in our DFT code, 2 runs (1 to 2 atoms): 12 to 65 s each on 8 vCPUs (AMD EPYC).", "r²SCAN single point, with a search for lower states, in our DFT code, 5 runs (96 atoms): 30 to 56 s each on 8 vCPUs (AMD EPYC, Intel Xeon).", "r²SCAN single point of a reference in our DFT code, 2 runs (1 to 2 atoms): 3 to 7 s each on 8 vCPUs (AMD EPYC).", "G₀W₀ of the host in our DFT code (16 atoms): 20 s on 16 vCPUs (AMD EPYC).", "G₀W₀ of a doped supercell in our DFT code, 4 runs (96 atoms): 53 to 109 s each on 16 vCPUs (AMD EPYC)."]}